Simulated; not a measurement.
{"step": "cyclo[CH2CH2CH2CH2CH2CH2]* → cyclo[CH2CH2CH2CH2CH2CH]* + H*", "face": "C54-TiSi₂(111)", "about": "Part of a network of reactions for the thermal atomic layer deposition of TiSi2 on itself. The slab was cut from the crystal at rev-vdW-DF2's lattice (a = 4.805, b = 8.267, c = 8.541 Å), and is 6.9 Å thick, with its lowest 42% of atoms held and Si outermost. In rev-vdW-DF2 it had the lowest surface energy of 26 endings of 9 low-index faces that aren't polar, each in its smallest cell, at chemical potentials midway between those of the film's equilibria with its two neighbouring solids. In rev-vdW-DF2's tests of this slab with Cl, CO and an adatom, a finer k-mesh than the energies' moved an energy of adsorption by up to 0.01 eV (1.1%), a wider cell (where the site was the same) by 0.006 eV (0.5%), and more held layers by 0.04 eV (3.5%), where the percentages are of those energies' mean size. The film is taken to be this form of the crystal, though it may grow in another, or be amorphous.", "method": "Plane-wave PAW DFT in our DFT code. rev-vdW-DF2 made the structures and vibrations, from starts that learned potentials proposed, and r²SCAN+rVV10, optB88-vdW and RPBE are single points on those structures. optB88-vdW is close kin to rev-vdW-DF2, so their agreement shows little, and RPBE has no dispersion, so it binds large fragments too weakly. A star marks what is adsorbed. Each fragment is alone in its cell on a clean face, where a film that grows is crowded and rough. Energies are electronic, with no zero-point energy unless they say so. The slab is Ti24Si48, with its lowest 30 atoms held, in a cell of 1.36 nm² by 25 Å, with a dipole correction. Its k-mesh is 2×2 shifted for structures and 3×3 for energies, which are extrapolated from a Gaussian smearing of 0.2 eV. Each energy had a search for lower electronic states. rev-vdW-DF2's also tested for a magnet, and the other methods have spin only where it found one. Wavenumbers are with the slab held still, so by the reduced mass the stretch of a bond to one of its atoms is too low, by up to about half where that atom is much the lighter. Reactants and products are each at their lowest found, and apart, from runs that aren't among those timed here. Free molecules and solids were relaxed in rev-vdW-DF2 too, in cells and meshes of their own, and each method has one cutoff for them and the slab. Atoms count as bonded within 1.22 times the sum of their covalent radii plus 0.1 Å, and hollows of different stacking aren't told apart.", "search": "The learned potential PET-MAD began 18 scans and 40 guesses with the bonds half made, and refined the lowest, which it also tried at 24 other places. Another learned potential climbed from 32 copies of the lowest tops. DFT tried 2 of the lowest paths, and a lower one may exist. Moves between sites and conformers are taken to be faster than the step. One calculator jumped between all these structures, which is the likely cause of any warning on its trajectory's energy.", "known_errors": ["Against 15 barriers of small molecules on Ru, Rh, Ir and NiAl, derived from measurements (three are those of functionals that match molecular beams, one of them RPBE), the mean absolute error was 0.41 eV (46% of the mean size) in rev-vdW-DF2, 0.50 (55%) in r²SCAN+rVV10, 0.35 (39%) in optB88-vdW and 0.16 (18%) in RPBE. On average rev-vdW-DF2 put the 7 from the gas 0.56 eV (77%) too low, the 5 splittings on the surface 0.29 eV (31%) too low and the 3 recombinations 0.28 eV (22%) too high. In rev-vdW-DF2, 29 differences between them of over 0.2 eV (0.87 on average) were 58% off, and 86% had the right sign. So rev-vdW-DF2 missed our pass mark (0.2 eV and 25%, with differences under 50% off and 85% right in sign). RPBE met it. Trends between faces are barely tested. No measured case had a halogen, a precursor or a large ligand, or was on Mo or a silicide.", "A random 162 steps were searched again on PET-MAD alone, about three times as hard and from another seed. In rev-vdW-DF2 its top was over 0.1 eV lower (about 14% of a typical barrier) in 24, and that much higher in 11. Only 10 of the lower ones were converged saddles that lead to the products, and those were at most 0.5 eV lower.", "As a test of the program alone, VASP made r²SCAN+rVV10 single points on the same structures for 1099 steps of smaller fragments without spin. Its barriers differed from our DFT code's by a mean 0.004 eV (0.6% of their mean size), and by at most 0.03."], "outcome": "The top is a saddle that was converged on DFT's forces, with a negative curvature along its mode. DFT relaxations from its two sides gave the structures before and after it. Those could stop at 0.05 eV/Å, so either may be a shelf and no true minimum.", "top_above_the_reactants_eV": {"rev-vdW-DF2": 1.45, "r²SCAN+rVV10": 1.5, "optB88-vdW": 1.55, "RPBE": 1.71, "range": "0.26 eV, 17% of their mean size (0.10 eV without RPBE)"}, "top_above_the_free_molecule_eV": {"rev-vdW-DF2": 1.02, "r²SCAN+rVV10": 1.08, "optB88-vdW": 1.01, "RPBE": 1.96, "range": "0.95 eV, 75% of their mean size (0.07 eV without RPBE)", "signs": "agree"}, "reaction_energy_eV": {"rev-vdW-DF2": 0.09, "r²SCAN+rVV10": 0.03, "optB88-vdW": 0.17, "RPBE": 0.4, "range": "0.37 eV, 214% of their mean size (0.14 eV without RPBE)", "signs": "too near zero to tell"}, "rates": {"about": "By transition-state theory, at kT/h over the highest in free energy of the top and the two sides, with no tunnelling, diffusion or count of equivalent paths. Where two fragments meet, a constant is per site, and is to be multiplied by both coverages. The adsorbate's atoms vibrate harmonically on a rigid slab, with imaginary modes and those under 50 cm⁻¹ raised to that, which understates the entropy of what is loosely bound.", "°C": [200, 300, 400], "forward": {"rev-vdW-DF2_zero_point_change_to_the_top_eV": -0.15, "rev-vdW-DF2_prefactor_over_the_top_at_300_°C_per_s": "4.6e+11", "log10_rate_constant_per_s": {"rev-vdW-DF2": [-2.3, 0.2, 1.9], "r²SCAN+rVV10": [-2.8, -0.2, 1.6], "optB88-vdW": [-3.2, -0.6, 1.3], "RPBE": [-4.9, -2.0, 0.1], "range": [2.6, 2.2, 1.8], "range_without_RPBE": [0.9, 0.8, 0.6]}}, "backward": {"rev-vdW-DF2_zero_point_change_to_the_top_eV": -0.03, "rev-vdW-DF2_prefactor_over_the_top_at_300_°C_per_s": "1.4e+13", "log10_rate_constant_per_s": {"rev-vdW-DF2": [-1.1, 1.4, 3.2], "r²SCAN+rVV10": [-2.3, 0.5, 2.4], "optB88-vdW": [-1.2, 1.4, 3.2], "RPBE": [-0.4, 2.0, 3.7], "range": [1.9, 1.5, 1.3], "range_without_RPBE": [1.2, 0.9, 0.8]}}, "from_the_gas": {"about": "Of an ideal gas that is trapped at every collision, and then either leaves or takes this step, on 15 sites a nm².", "collisions_per_site_and_s_at_10_Pa": [8800.0, 8000.0, 7400.0], "log10_chance_per_collision": {"rev-vdW-DF2": [-13.3, -11.5, -10.1], "r²SCAN+rVV10": [-13.8, -11.9, -10.5], "optB88-vdW": [-13.1, -11.3, -10.0], "RPBE": [-23.3, -19.7, -17.2], "range": [10.2, 8.4, 7.2], "range_without_RPBE": [0.7, 0.6, 0.5]}}}, "in_rev-vdW-DF2": {"apart": {"cyclo[CH2CH2CH2CH2CH2CH2]*": "no bond to the slab", "cyclo[CH2CH2CH2CH2CH2CH]*": "C to 1 Si", "H*": "H to 1 Si and 1 Ti"}, "along_the_path": {"before": {"eV_against_the_top_on_the_structures_mesh": -1.37, "parting_C13–H15_Å": 1.11, "bonded": "no bond to the slab"}, "top": {"eV_against_the_top_on_the_structures_mesh": 0.0, "parting_C13–H15_Å": 1.82, "bonded": "H to 1 Si and 1 Ti"}, "after": {"eV_against_the_top_on_the_structures_mesh": -1.21, "parting_C13–H15_Å": 3.12, "bonded": "C to 1 Si; H to 1 Si and 1 Ti"}}, "at_the_top": {"bonds_to_the_slab_Å": {"H15–Si(s)": [1.68], "H15–Ti(s)": [1.83]}, "own_bonds_Å": {"C1–C4": 1.53, "C4–C7": 1.53, "C7–C10": 1.54, "C10–C13": 1.52, "C1–C16": 1.54, "C13–C16": 1.52}, "bader_charge_e": -0.59, "bader_charges_e": {"C1": 0.05, "C4": 0.05, "C7": 0.04, "C10": 0.04, "C13": -0.19, "C16": 0.04}, "work_function_eV": {"clean": 4.68, "with_it": 4.26}, "d_band_centre_of_the_bonded_atoms_when_clean_eV": 1.13, "largest_move_of_a_slab_atom_Å": 0.13, "wavenumbers_cm-1": "234i 36 51 72 102 124 228 270 379 420 437 467 541 711 768 792 829 868 881 896 965 1001 1032 1047 1061 1075 1134 1154 1223 1238 1243 1273 1296 1307 1319 1326 1332 1409 1420 1427 1434 1445 1476 2872 2887 2909 2913 2917 2930 2943 2951 2958 2961 2968", "structure_Å": "C1 0.00 0.00 4.05; H2 0.91 0.58 4.30; H3 0.12 -1.00 4.51; C4 -1.23 0.72 4.61; H5 -1.14 0.84 5.70; H6 -2.12 0.09 4.44; C7 -1.43 2.07 3.93; H8 -0.58 2.74 4.16; H9 -2.34 2.57 4.30; C10 -1.54 1.91 2.40; H11 -1.68 2.90 1.93; H12 -2.45 1.33 2.16; C13 -0.30 1.21 1.87; H14 0.58 1.85 2.05; H15 0.77 0.77 0.46; C16 -0.09 -0.15 2.52; H17 0.81 -0.65 2.14; H18 -0.94 -0.83 2.29; Ti(s) -0.23 1.54 -0.88; Si(s) 1.70 0.00 -0.71"}}, "notes": ["In RPBE the reactant lies above the free molecule at this structure, so that method's rates here mean little.", "No barrier was sought between the gas and its adsorbed state."], "run_times": ["a search for a fragment's poses with the learned potential PET-MAD (90 atoms): 514 s on 16 vCPUs (AMD EPYC).", "a search for a step's saddles with the learned potential PET-MAD (90 atoms): 1,630 s on 16 vCPUs (AMD EPYC).", "rev-vdW-DF2 search for a saddle and its ends in our DFT code, with the learned potential PET-MAD choosing the steps (90 atoms): 642 s on 16 vCPUs (AMD EPYC).", "rev-vdW-DF2 relaxation of a slab in our DFT code (72 atoms): 25 s on 16 vCPUs (AMD EPYC).", "rev-vdW-DF2 single point on a slab in our DFT code, with a search for lower electronic states, 3 runs (72 to 90 atoms): 14 to 272 s each on 16 vCPUs (AMD EPYC).", "r²SCAN+rVV10 single point on a slab in our DFT code, with a search for lower electronic states, 2 runs (72 to 90 atoms): 85 to 170 s each on 16 vCPUs (AMD EPYC, Intel Xeon).", "optB88-vdW single point on a slab in our DFT code, with a search for lower electronic states, 2 runs (72 to 90 atoms): 27 to 64 s each on 16 vCPUs (AMD EPYC).", "RPBE single point on a slab in our DFT code, with a search for lower electronic states, 2 runs (72 to 90 atoms): 19 to 30 s each on 16 vCPUs (AMD EPYC).", "searches for saddles and their ends with a learned potential, and not DFT (90 atoms): 26 s on one shared H100.", "rev-vdW-DF2 force constants of an adsorbate by finite differences in our DFT code, 3 runs (90 atoms): 396 to 1,625 s each on 16 vCPUs (AMD EPYC, Intel Xeon)."]}